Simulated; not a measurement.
{"formula": "RbCoF3", "space_group": "Pm-3m", "property": "Bader charges", "method": {"name": "r²SCAN+U (U = 2.3 eV on Co), with Bader's analysis of the density", "program": "our DFT code", "known_error": "In our tests on over 100 crystals, our DFT code's and VASP's mean charges of an element differed by 0.01 e in the median, and by about 0.3 e at most, in perchlorates, where our DFT code's match a calculation with all the electrons."}, "notes": ["A Bader charge is not an oxidation state: in a salt it's usually smaller, and in an alloy it also counts how the atoms share the space.", "Our own script averages the atoms' charges, and gives any maximum of the density on a bond between two like atoms of a non-metal or metalloid to those atoms.", "The remaining notes are on the crystal's structure and ground state.", "In our tests on five chlorides and bromides, the gap in r²SCAN with a U was up to 1.5 eV too narrow. We have tested no fluoride, whose gap may be several eV too narrow.", "r²SCAN+U can choose the wrong magnetic order, or give one to a crystal that really has none."], "structure": {"cell": {"a": 4.123}, "sites": [["Rb", "1a", 0, 0, 0], ["Co", "1b", 0.5, 0.5, 0.5], ["F", "3c", 0, 0.5, 0.5]], "relaxed_in": "r²SCAN+U (U = 2.3 eV on Co)", "starting_structure": "a calculated one from the Materials Cloud three-dimensional crystals database, as copied in the data set Massive Atomic Diversity"}, "values": {"mean_charges_e": {"Rb": 0.9, "Co": 1.54, "F": -0.82}, "mean_basin_volumes_Å3": {"Rb": 21.6, "Co": 9.1, "F": 13.1}}, "ground_state": {"method": "r²SCAN+U", "program": "our DFT code", "energy_above_hull_meV_per_atom": 0, "magnetic_order": "antiferromagnetic"}, "run_times": {"this_property": ["Our DFT code, r²SCAN+U single point with Bader charges (10 atoms, 7×7×7 k-mesh, spin-polarised): 28 s on 4 vCPUs (AMD EPYC)."]}}